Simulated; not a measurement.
{"series": "H replaced by Br (1/9 for each (1×1) cell), on H-ended (111) faces of the class: group IV", "what_changes": "the material, and with it the slab's cell and thickness", "about": "These values are gathered from the members' own records, and the series may have further members that aren't given here. A pair of members is compared in the methods that have both. The methods disagree on it if two put it in opposite orders, each by more than any stated margin, and it's otherwise too close to tell if one is within that margin. Signs are counted likewise. A percentage is null where the mean size is within the margin. Agreement between methods doesn't show that they're right.", "quantities": [{"quantity": "the mean energy of H(surface) + HBr(g) → Br(surface) + H₂(g), in eV", "methods_and_checks": ["r²SCAN+rVV10, on the lowest structures that a search on learned potentials and DFT's relaxations found. A mean or a change counts from the starting surface. RPBE, rev-vdW-DF2 and HSE06 are single points on the r²SCAN+rVV10 structures and lattice, and of those only rev-vdW-DF2 has dispersion. The cell keeps the untreated lattice, so a modified layer can be strained. Energies have no zero-point, thermal or spin–orbit terms, and none is a barrier. Against measurements, r²SCAN+rVV10 overbound atoms on metals by a mean 12% of their bonds (28% for halogens), where RPBE erred by 5%, and its shifts of levels were off by 38%. Both missed our marks. No binding energy was checked on a semiconductor."], "members": [{"member": "Ge(111), with one H on each top Ge atom, at 0.8 per nm²", "note": "The added atoms lie on the surface, and break none of its back bonds.", "r²SCAN+rVV10": -0.94, "RPBE": -0.73, "rev-vdW-DF2": -0.96, "HSE06": -0.72}, {"member": "Si(111), with one H on each top Si atom, at 0.9 per nm²", "note": "The added atoms lie on the surface, and break none of its back bonds.", "r²SCAN+rVV10": -0.96, "RPBE": -0.69, "rev-vdW-DF2": -0.96, "HSE06": -0.73}], "agreement": {"margin": 0.03, "all methods": {"on_each_member's_sign": {"agree": 2, "disagree": 0}, "on_each_pair's_order": {"agree": 0, "disagree": 0, "too_close_to_tell": 1}}, "RPBE against r²SCAN+rVV10": {"on_each_member's_sign": {"agree": 2, "disagree": 0}, "on_each_pair's_order": {"agree": 0, "disagree": 0, "too_close_to_tell": 1}, "mean_difference": 0.24, "mean_absolute_difference_as_percent_of_the_mean_size": 25.3, "mean_absolute_difference_in_changes_between_members_as_percent_of_their_mean_size": null}, "rev-vdW-DF2 against r²SCAN+rVV10": {"on_each_member's_sign": {"agree": 2, "disagree": 0}, "on_each_pair's_order": {"agree": 0, "disagree": 0, "too_close_to_tell": 1}, "mean_difference": -0.01, "mean_absolute_difference_as_percent_of_the_mean_size": 1.1, "mean_absolute_difference_in_changes_between_members_as_percent_of_their_mean_size": null}, "HSE06 against r²SCAN+rVV10": {"on_each_member's_sign": {"agree": 2, "disagree": 0}, "on_each_pair's_order": {"agree": 0, "disagree": 0, "too_close_to_tell": 1}, "mean_difference": 0.225, "mean_absolute_difference_as_percent_of_the_mean_size": 23.7, "mean_absolute_difference_in_changes_between_members_as_percent_of_their_mean_size": null}}}, {"quantity": "the rise of the vacuum level over the slab's inside, in eV", "methods_and_checks": ["r²SCAN+rVV10, on the lowest structures that a search on learned potentials and DFT's relaxations found. A mean or a change counts from the starting surface. RPBE, rev-vdW-DF2 and HSE06 are single points on the r²SCAN+rVV10 structures and lattice, and of those only rev-vdW-DF2 has dispersion. The cell keeps the untreated lattice, so a modified layer can be strained. Energies have no zero-point, thermal or spin–orbit terms, and none is a barrier. Against measurements, r²SCAN+rVV10 overbound atoms on metals by a mean 12% of their bonds (28% for halogens), where RPBE erred by 5%, and its shifts of levels were off by 38%. Both missed our marks. No binding energy was checked on a semiconductor."], "members": [{"member": "Ge(111), with one H on each top Ge atom, at 0.8 per nm²", "r²SCAN+rVV10": 0.3, "RPBE": 0.28, "rev-vdW-DF2": 0.28, "HSE06": 0.31}, {"member": "Si(111), with one H on each top Si atom, at 0.9 per nm²", "r²SCAN+rVV10": 0.2, "RPBE": 0.19, "rev-vdW-DF2": 0.19, "HSE06": 0.21}], "agreement": {"margin": 0.03, "all methods": {"on_each_member's_sign": {"agree": 2, "disagree": 0}, "on_each_pair's_order": {"agree": 1, "disagree": 0}}, "RPBE against r²SCAN+rVV10": {"on_each_member's_sign": {"agree": 2, "disagree": 0}, "on_each_pair's_order": {"agree": 1, "disagree": 0}, "mean_difference": -0.015, "mean_absolute_difference_as_percent_of_the_mean_size": 6.0, "mean_absolute_difference_in_changes_between_members_as_percent_of_their_mean_size": 10.0}, "rev-vdW-DF2 against r²SCAN+rVV10": {"on_each_member's_sign": {"agree": 2, "disagree": 0}, "on_each_pair's_order": {"agree": 1, "disagree": 0}, "mean_difference": -0.015, "mean_absolute_difference_as_percent_of_the_mean_size": 6.0, "mean_absolute_difference_in_changes_between_members_as_percent_of_their_mean_size": 10.0}, "HSE06 against r²SCAN+rVV10": {"on_each_member's_sign": {"agree": 2, "disagree": 0}, "on_each_pair's_order": {"agree": 1, "disagree": 0}, "mean_difference": 0.01, "mean_absolute_difference_as_percent_of_the_mean_size": 4.0, "mean_absolute_difference_in_changes_between_members_as_percent_of_their_mean_size": 0.0}}}]}